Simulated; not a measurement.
{"material": "amorphous Al₀.₇Tm₀.₃O₁.₅ on monolayer WSe₂", "family": "amorphous insulators on monolayer channels", "design": {"channel": "WSe2", "host": "Al", "guest": "Tm", "share": 0.3, "nitrogen": 0}, "what": "band alignment of amorphous Al₀.₇Tm₀.₃O₁.₅ and monolayer WSe₂, as the mean of 13 stacks", "method": "A stack is periodic, with one perfect trigonal prismatic sheet of 12 formula units between the two faces of a film of the insulator. The film was melted and quenched alone by the learned potential PET-MAD, with every mass set to 25 u, and four hydrogens on each face, which extra anions balance (two H₂O in an oxide). Restraints kept it within 21 Å, the anions apart, and each hydrogen on an anion near its face. That potential, with D3's dispersion, laid the sheet on the film and set the stack's height. Then r²SCAN+rVV10 relaxed its atoms for up to about eight steps at Γ, and r²SCAN at one other k-point lined up the sheet and the film's middle by the potentials at their atoms. The insulator's edges are medians over 6 cells of the glass alone, which PET-MAD quenched and r²SCAN relaxed. They are from PBE0 with 1/ε∞ of exact exchange, in one snapshot of PET-MAD's zero-point and 300 K vibrations. The sheet is cut from the 2H crystal, as r²SCAN+rVV10 relaxes that. Its edges are the free sheet's in HSE06, each moved as spin–orbit coupling moves r²SCAN's. The code is our DFT code, but for the crystal, the spin–orbit shifts and the glass's ε∞, which are VASP's. VASP is version 6.6.1, in our patched build r9 for the channel, and our patched build r10 for the permittivity. Stacks and cells of the glass are tested by their structures, with limits of our own, and those that fail are left out of the means. A stack fails if its film flew apart in the melt, if its film is polarised, if it holds a molecule of N₂, or if it partly crystallised. A cell of the glass fails for either of the last two reasons, and also counts as partly crystallised if neighbouring cations' bond-order vectors q₆ overlap by over 0.5 on average. One with a bond between two anions is also run in r²SCAN on 2×2×2 k-points, and fails unless it has a gap of at least 0.5 eV there. Any that fail several tests are counted under only one. The method's own check against measurements was made without these tests. A film counts as polarised if its ions' formal charges, such as −2 for O, add up to a dipole of over 15 e Å, or if its potential varies by over 1 eV with depth. That potential is r²SCAN's at the atoms, less the bulk glass's, averaged over each of six layers 3 Å deep, and without the part that the two surfaces share in the median of this design's films. PET-MAD gives forces in two ways, as the gradient of its energy and by a quicker direct prediction, which needn't agree with it. The glass alone was quenched with the gradient. The stacks, and the glasses in the method's own check against measurements, were quenched with the direct forces. The optical permittivity is from r²SCAN in VASP.", "check_against_measurements": {"summary": "This method failed its check, against 20 barriers for holes by photoemission on MoS₂ and WS₂ of one or more layers. A change of insulator was 1.31 eV off (root mean square), where 0.5 was allowed and predicting no change gives 1.28. The values were 1.0 eV off, and the worst, one each of TiO₂ and ZnO, 2.5 eV. Three changes of channel on silica were 0.95 eV off, against 0.57. Six conduction edges by internal photoemission were from 0.4 eV too low to 1.4 eV too high. These figures are from before hydrogen was tethered to the anions in the melt. The channel's gap, which the barrier for electrons subtracts, is unchecked, as are the density, the permittivity and the bonds.", "properties": {}}, "known_limit": "Where our DFT code holds a lanthanide's 4f shell in the core, it uses pslibrary's PAW files with an added f projector. That projector was set by agreement with VASP, so a repeat in VASP isn't wholly independent.", "caveats": ["A stack has a gap if r²SCAN gives it over 0.3 eV at its one k-point. The others are averaged in, and the mean is unsound if they are the majority.", "The learned potential treated Tm as Lu. DFT has Tm with its 4f shell in the core, so the edges leave out any 4f levels.", "By our own rule, a cell is partly crystallised if its cations' strongest Bragg peak is over half a perfect crystal's. Glassy ones have 0.15 to 0.4 of it, and some lie between.", "The hybrid's gaps of these glasses can miss those of real films by about 2 eV either way. Silica's is 9.9 eV against a measured 8.9 (Afanas'ev and Stesmans, 2000).", "The quick quench leaves defects in some films, such as molecules of water, or silicon with under four anions."], "caution": "Some of these results are doubtful; see the notes after them.", "percent_of_stacks_with_a_gap": 100.0, "channel_gap_ev": 1.763, "values": {"electron_barrier_ev": 1.722, "hole_barrier_ev": 3.134, "insulator_gap_ev": 6.619, "density_g_cm3": 5.06, "optical_permittivity": 3.001}, "standard_errors_of_sampling": {"electron_barrier_ev": 0.116, "hole_barrier_ev": 0.103, "insulator_gap_ev": 0.079, "density_g_cm3": 0.042, "optical_permittivity": 0.016}, "standard_deviation_between_stacks_ev": 0.35, "with_the_glass_edges_from": {"r2scan": {"electron_barrier_ev": 0.976, "hole_barrier_ev": 1.52}, "hse06": {"electron_barrier_ev": 1.23, "hole_barrier_ev": 2.302}, "dielectric_dependent_pbe0_at_rest": {"electron_barrier_ev": 1.816, "hole_barrier_ev": 3.231}}, "tests_of_the_structures": {"stacks": {"calculated": 16, "passed": 13, "polarised": 3}, "cells_of_the_glass": {"calculated": 6, "passed": 6}}, "estimate_for_four_sheets": {"how": "No such stack was calculated. Four free sheets' edges are placed by the potentials at their outermost sheet's atoms, in the monolayer's line-up. They are from a 6×6 k-mesh, which can widen the gap by about 0.1 eV.", "electron_barrier_ev": 1.838, "hole_barrier_ev": 3.191, "channel_gap_ev": 1.59}, "definitions": "The barrier for holes is the channel's valence edge less the insulator's, and that for electrons is the insulator's conduction edge less the channel's. By our own rule, the glass's valence edge passes over one filled level for every 20 anions, which in oxides usually puts it 0.2 to 0.7 eV under the highest, and with nitrogen can put it further. Its conduction edge passes over up to as many empty levels that are spread over fewer than ten atoms.", "notes_on_the_results": {"caveats": ["The barriers rest on the dipoles of the film's faces, which the potential and the assumed amount of hydrogen set, and the standard errors leave that out. The potential feels no long-range field, and nothing keeps a film unpolarised. So a stack's barriers are for the film's middle, between faces whose own can differ by up to 1 eV in the stacks that count. An insulator that is grown on a sheet may meet it quite differently, and its screening of the sheet's gap isn't included."]}, "run_times": ["r²SCAN and HSE06 on the channel in our DFT code, 2 runs (3 to 12 atoms): 24 to 45 s each on 16 vCPUs (AMD EPYC, Intel Xeon).", "melt and quench of the film with PET-MAD, 16 runs (147 atoms): 2,008 to 3,224 s each on 4 vCPUs (AMD EPYC).", "relaxation of the sheet on the film with PET-MAD and D3, 16 runs (183 atoms): 405 to 736 s each on 4 vCPUs (AMD EPYC, Intel Xeon).", "r²SCAN+rVV10 relaxation of the stack in our DFT code, 16 runs (183 atoms): 72 to 157 s each on 16 vCPUs (AMD EPYC).", "melt, quench and vibrations of the glass with PET-MAD, on its energy's gradient, 6 runs (115 atoms): 3,585 to 3,791 s each on 4 vCPUs (AMD EPYC, Intel Xeon).", "r²SCAN relaxation of the glass in our DFT code, 6 runs (115 atoms): 138 to 377 s each on 16 vCPUs (AMD EPYC, Intel Xeon).", "levels of the glass in our DFT code, once with HSE06 and twice with dielectric-dependent PBE0, 6 runs (115 atoms): 212 to 679 s each on 16 vCPUs (AMD EPYC, Intel Xeon)."]}